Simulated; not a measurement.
{"formula": "GdPaRu2", "space_group": "P4/mmm", "property": "magnetic ground state among collinear orders", "method": {"name": "r²SCAN", "program": "dft", "known_error": "On compounds whose moments are Gd's in our tests, it told rightly whether a magnet has a net moment or is an antiferromagnet in 74 of 88, and gave a net moment to 14 of the 68 antiferromagnets. Its competing phases and elements may have used any of our builds. Put on one zero, their energies agreed within 0.13 meV per atom in nine of ten, but about one magnetic run in fifty ended in another state."}, "notes": ["The moments are spins alone, and a site's is that within a sphere whose radius is about 0.4 of its atom's shortest bond.", "The values with spin–orbit coupling rest on a further run, with no atom moved and the spins started along c. All the others leave it out.", "The polarisation is averaged over about 0.1 eV.", "Few compounds of Pa have been made, so a missing competing phase is likelier than usual.", "DFT can miss strong correlation in the 5f bands of protactinium, so the real states at the Fermi level may be quite different.", "r²SCAN can choose the wrong magnetic order in a metal."], "caution": "Some of these results are doubtful; see the notes after them.", "structure": {"cell": {"a": 3.415, "c": 6.985}, "sites": [["Gd", "1a", 0, 0, 0], ["Pa", "1b", 0, 0, 0.5], ["Ru", "2h", 0.5, 0.5, 0.2875]], "relaxed_in": "r²SCAN", "starting_structure": "a calculated one from the Open Quantum Materials Database"}, "values": {"magnetic_order": "ferromagnetic", "kind_of_order_is_decided_in_this_method": true, "net_moment_μB_per_formula_unit": 6.99, "magnetisation_T": 1.0, "site_moments_μB": {"Gd": 7.15, "Pa": 0.07, "Ru": -0.24}, "spin_polarisation_at_fermi_level_percent": 1, "with_spin_orbit": {"sizes_of_spin_moments_μB": {"Gd": 7.13, "Ru": 0.24}, "net_spin_moment_μB_per_formula_unit": 6.97}, "without_it_on_the_same_k_points": {"sizes_of_spin_moments_μB": {"Gd": 7.15, "Ru": 0.24}, "net_spin_moment_μB_per_formula_unit": 6.99}, "list_of_orders": [{"order": "parallel spins", "energy_meV_per_magnetic_atom": 0}, {"order": "spins opposed in none of the Gd–Gd pairs at 3.42 Å, none at 4.84 Å and all at 6.94 Å", "energy_meV_per_magnetic_atom": 9.5}, {"order": "spins opposed in half of the Gd–Gd pairs at 3.42 Å, all at 4.84 Å and none at 6.94 Å", "energy_meV_per_magnetic_atom": 11.7}, {"order": "spins opposed in half of the Gd–Gd pairs at 3.42 Å, all at 4.84 Å and all at 6.94 Å", "energy_meV_per_magnetic_atom": 15.3}, {"order": "spins opposed in all of the Gd–Gd pairs at 3.42 Å, none at 4.84 Å and none at 6.94 Å", "energy_meV_per_magnetic_atom": 24}]}, "ground_state": {"method": "r²SCAN", "program": "dft", "energy_above_hull_meV_per_atom": 39}, "notes_on_the_results": {"notes": ["By their coarse meshes of k-points, the list's energies can be several meV off.", "This is the lowest state found from eight collinear starts. The list's distances and energies, per Gd, are from rougher runs with fewer k-points, on the structure relaxed from parallel spins. With the two compared states relaxed and with the full k-points, the best other state lies 7.0 meV per Gd higher. The list leaves out further states, from +15.3 up."]}}